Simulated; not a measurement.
{"formula": "In8As7P", "space_group": "F-43m", "property": "refractive index and optical absorption", "method": {"name": "r²SCAN+rVV10 by independent particles, moved to HSE06's gap, without excitons, local fields, phonons or spin–orbit coupling", "program": "dft", "known_error": "In our tests on 54 crystals with direct gaps over 1.2 eV, it missed the refractive index measured below the gap by 3% on average, while Abbe numbers were about a quarter too high, and absorption near the edge was often only half the measured."}, "caution": "Some of these results are doubtful; see the notes after them.", "values": {"refractive_index_at_long_wavelengths": 3.41, "electronic_permittivity": 11.6, "refractive_index_at_589_nm": 3.79, "abbe_number": null, "onset_of_direct_absorption_at_1_per_μm_eV": 0.6, "onset_above_band_gap_eV": 0.06, "onset_of_direct_absorption_at_10_per_μm_eV": 2.11, "direct_absorption_at_589_nm_per_μm": 9.9, "efficiency_of_an_ideal_solar_cell_0.5_μm_thick_by_direct_absorption_percent": 15.3}, "structure": {"cell": {"a": 12.114}, "sites": [["In", "16e", 0.1251, 0.1251, 0.1251], ["In", "16e", 0.6228, 0.6228, 0.6228], ["As", "4a", 0, 0, 0], ["As", "24g", 0.5004, 0.25, 0.25], ["P", "4b", 0.5, 0.5, 0.5]], "relaxed_in": "r²SCAN+rVV10", "starting_structure": "an ordered model of a disordered alloy, made by putting other elements into a structure from the Materials Project or the Crystallography Open Database and relaxing it with the learned potential PET-OMat"}, "ground_state": {"method": "r²SCAN+rVV10", "program": "dft", "energy_above_hull_meV_per_atom": 2, "magnetic_order": "none"}, "notes_on_the_results": {"notes": ["Every transition is moved up by 0.30 eV, which makes the least direct gap 0.53 eV, as in HSE06. That is also its band gap.", "The transition across r²SCAN+rVV10's least direct gap, at Γ, is allowed: its Kane energy 2|p|²/m is 14.50 eV, as a mean over polarisations. That is summed over the 3 transitions within about 0.03 eV of the lowest.", "Up to 8 eV, the mean ε₂, smoothed, has peaks of 12 at 2.7 eV, 27 at 4.6 eV and 10 at 6.1 eV.", "Light of 589 nm lies above the direct gap, so the index there is the real part of a complex one, which we haven't tested and which can change fast with the wavelength. The index rises by 0.7750 from 656 to 486 nm, for an Abbe number of 3.6, which doesn't count, since the crystal absorbs at or near those wavelengths.", "Sunlight (AM1.5G) offers 65.6 mA/cm² above the band gap of 0.53 eV, of which a film 500 nm thick on a mirror, with no reflection at its front, absorbs 61.3. With only the radiative loss of a perfect absorber with that gap, a film's efficiency would be 15.3%. That is as uncertain as the absorption near the edge.", "The shift exceeds the gap that it corrects, so the strength of the absorption near the edge is uncertain.", "Spin–orbit coupling, which is left out, narrows the band gap by 0.11 eV, and may move the onsets by as much.", "The onsets share the error of HSE06's gap. In our tests on 27 semiconductors to which it gave under 1 eV, HSE06 missed the measured gap by 0.2 eV on average.", "The remaining notes are on the crystal's structure and ground state.", "In r²SCAN+rVV10, a gap as narrow as this crystal's is often half the real one, or less."]}, "run_times": {"this_property": ["HSE06 single point (16 atoms, 4×4×4 k-mesh): 41 s on 16 vCPUs (AMD EPYC).", "HSE06 single point with band energies (16 atoms, 4×4×4 k-mesh, bands at 2 k-points): 91 s on 16 vCPUs (AMD EPYC).", "r²SCAN+rVV10 single point with independent-particle optics, 2 runs (16 atoms, 4×4×4 k-mesh): 31 s (1 k-point for the optics, 21 empty bands) and 8.2 min (80 empty bands) on 4 vCPUs (AMD EPYC).", "Together these used 70 vCPU-minutes."]}}